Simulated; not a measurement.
{"fragment": "SiClF3", "formula": "SiClF3", "face": "Ti₅Si₃(0001)", "about": "Part of a network of reactions for the thermal atomic layer deposition of Ti5Si3 on itself. The slab was cut from the crystal at rev-vdW-DF2's lattice (a = 7.444, c = 5.105 Å), and is 7.7 Å thick, with its lowest 53% of atoms held and Si and Ti outermost. In rev-vdW-DF2 it had the lowest surface energy of 13 endings of 3 low-index faces that aren't polar, each in its smallest cell, at chemical potentials midway between those of the film's equilibria with its two neighbouring solids. It's a magnet in rev-vdW-DF2, with up to 0.3 μB on an atom, and the learned potentials that proposed its structures take no spin. In rev-vdW-DF2's tests of this slab with Cl, CO and an adatom, a finer k-mesh than the energies' moved an energy of adsorption by up to 0.005 eV (0.2%), and more held layers by 0.08 eV (3.8%), where the percentages are of those energies' mean size. The moments lie in the slab's held underside, and the calculated crystal has none. They vary by a few μB a cell with the method and the k-mesh, at little cost in energy. r²SCAN+rVV10 would make the clean slab a stronger magnet, and 10 meV an atom lower than without spin, but that state isn't used.", "method": "Plane-wave PAW DFT. rev-vdW-DF2 made the structures and vibrations, from starts that learned potentials proposed, and r²SCAN+rVV10, optB88-vdW and RPBE are single points on those structures. optB88-vdW is close kin to rev-vdW-DF2, so their agreement shows little, and RPBE has no dispersion, so it binds large fragments too weakly. A star marks what is adsorbed. Each fragment is alone in its cell on a clean face, where a film that grows is crowded and rough. Energies are electronic, with no zero-point energy unless they say so. The slab is Ti54Si36, with its lowest 48 atoms held, in a cell of 1.44 nm² by 25 Å, with a dipole correction. Its k-mesh is 2×2 shifted for structures and 3×3 shifted for energies, which are extrapolated from a Gaussian smearing of 0.2 eV. Each energy had a search for lower electronic states. rev-vdW-DF2's also tested for a magnet, and the other methods have spin only where it found one. Free molecules and solids were relaxed in rev-vdW-DF2 too, in cells and meshes of their own, and each method has one cutoff for them and the slab. Atoms count as bonded within 1.22 times the sum of their covalent radii plus 0.1 Å, and hollows of different stacking aren't told apart. Wavenumbers are with the slab held still, so by the reduced mass the stretch of a bond to one of its atoms is too low, by up to about half where that atom is much the lighter.", "search": "The learned potential PET-MAD relaxed 112 starts, which were made by bringing the free molecule down onto the face, and as that could put its centre on the slab, 72 more that were docked. It then tried 96 changes to the lowest. Another learned potential relaxed 144 more starts. DFT relaxed 3 of the proposed structures.", "known_errors": ["Against 9 binding energies of H, O and small molecules on Ru, Rh and Ir, derived from measurements, the mean absolute error was 0.33 eV (29% of the mean size) in rev-vdW-DF2, 0.49 (43%) in r²SCAN+rVV10, 0.33 (29%) in optB88-vdW and 0.29 (25%) in RPBE. In rev-vdW-DF2, all of them were too strong. RPBE's error is mostly that of NH₃ and two alkanes, which it binds too weakly or not at all. In rev-vdW-DF2, 7 differences between them of over 0.2 eV (0.61 on average) were 25% off, and 100% had the right sign. So rev-vdW-DF2 missed our pass mark (0.2 eV and 25%, with differences under 50% off and 85% right in sign). Trends between faces are barely tested. No measured case had a halogen, a precursor or a large ligand, or was on Mo or a compound.", "A random 75 early fragments were searched again, about three times as hard and from another seed. In rev-vdW-DF2 that found a state over 0.1 eV lower (3% of a mean formation energy) in 6 of them, by at most 0.8 eV. The larger ones among them had had about 50 to 65 starts on PET-MAD, where later ones have 112."], "first_starts_that_became_something_else_on_PET-MAD": {"SiF3* + Cl*": 7}, "adsorption_energy_eV": {"reaction": "SiClF3(g) → SiClF3*", "rev-vdW-DF2": -1.85, "r²SCAN+rVV10": -1.99, "optB88-vdW": -1.86, "RPBE": -0.8, "range": "1.19 eV, 73% of their mean size (0.14 eV without RPBE)", "signs": "agree"}, "formation_energy_eV": {"reaction": "3 HF(g) + SiH4(g) + HCl(g) → SiClF3* + 4 H2(g)", "rev-vdW-DF2": -6.49, "r²SCAN+rVV10": -6.97, "optB88-vdW": -6.68, "RPBE": -4.96, "range": "2.01 eV, 32% of their mean size (0.48 eV without RPBE)", "signs": "agree"}, "desorption": {"about": "Whole, by detailed balance with an ideal gas, assuming that every collision sticks with no barrier, on 15 sites a nm². It may react sooner. The adsorbate's atoms vibrate harmonically on a rigid slab, with imaginary modes and those under 50 cm⁻¹ raised to that, which understates the entropy of what is loosely bound.", "°C": [200, 300, 400], "rev-vdW-DF2_zero_point_change_on_adsorbing_eV": -0.02, "free_energy_of_adsorption_at_10_Pa_eV": {"rev-vdW-DF2": [-0.55, -0.29, -0.03], "r²SCAN+rVV10": [-0.69, -0.43, -0.17], "optB88-vdW": [-0.56, -0.3, -0.04], "RPBE": [0.5, 0.76, 1.02]}, "log10_rate_constant_per_s": {"rev-vdW-DF2": [-2.0, 1.3, 3.5], "r²SCAN+rVV10": [-3.5, 0.0, 2.5], "optB88-vdW": [-2.1, 1.2, 3.5], "RPBE": [9.2, 10.5, 11.4], "range": [12.7, 10.5, 8.9], "range_without_RPBE": [1.5, 1.3, 1.0]}}, "in_rev-vdW-DF2": {"bonded": "F to 1 Ti (×2); Si to 3 Ti; Cl to 1 Ti", "bonds_to_the_slab_Å": {"F1–Ti(s)": [2.05], "Si2–Ti(s)": [2.64, 2.64, 3.06], "F3–Ti(s)": [2.05], "Cl5–Ti(s)": [2.56]}, "own_bonds_Å": {"F1–Si2": 1.79, "Si2–F3": 1.79, "Si2–F4": 1.61, "Si2–Cl5": 2.19}, "bader_charge_e": -1.25, "bader_charges_e": {"F1": -0.83, "Si2": 1.95, "F3": -0.83, "F4": -0.83, "Cl5": -0.71}, "work_function_eV": {"clean": 4.54, "with_it": 5.04}, "d_band_centre_of_the_bonded_atoms_when_clean_eV": 0.95, "moment_of_the_cell_μB": {"clean": 2.07, "with_it": 2.93}, "largest_move_of_a_slab_atom_Å": 0.19, "wavenumbers_cm-1": "67 90 113 132 172 191 206 224 252 376 411 422 449 540 844", "poses_and_their_eV_above_it_on_the_structures_mesh": [["F to 1 Ti (×2); Si to 3 Ti; Cl to 1 Ti", 0.0], ["F to 1 Ti (×3); Si to 3 Ti", 0.38]], "structure_Å": "F1 0.00 0.00 1.94; Si2 -1.08 -1.43 1.98; F3 -1.78 -3.08 1.94; F4 -0.44 -1.80 3.41; Cl5 -2.92 -0.37 2.53; Ti(s) 0.08 -0.29 -0.09; Ti(s) -1.48 -3.01 -0.09; Ti(s) -3.08 -0.28 -0.03"}, "doubts": ["Some of these results are doubtful; see the notes after them."], "notes_on_the_results": {"doubts": ["It has no spin in r²SCAN+rVV10, which would make the slab a stronger magnet. Its energy includes rev-vdW-DF2's change with spin less the clean slab's, of -0.02 eV.", "It had the program's warning on its electronic state: unconfirmed state.", "In DFT 1 of its 3 starts didn't stay whole, and the lowest of those became SiF3* + Cl*, so this minimum may be a high and short-lived one, whose energy is no guide to how strongly the face binds it."]}, "run_times": ["a search for a fragment's poses with the learned potential PET-MAD (95 atoms): 1,122 s on 16 vCPUs (AMD EPYC).", "relaxations with a learned potential, and not DFT (95 atoms): 21 s on one shared H100.", "rev-vdW-DF2 relaxation of a slab, 4 runs (90 to 95 atoms): 360 to 1,823 s each on 16 vCPUs (AMD EPYC, Intel Xeon).", "rev-vdW-DF2 single point on a slab, with a search for lower electronic states, 5 runs (90 to 95 atoms): 38 to 9,352 s each on 16 vCPUs (AMD EPYC, Intel Xeon).", "r²SCAN+rVV10 single point on a slab, with a search for lower electronic states, 2 runs (90 to 95 atoms): 241 to 334 s each on 16 vCPUs (AMD EPYC, Intel Xeon).", "optB88-vdW single point on a slab, with a search for lower electronic states, 2 runs (90 to 95 atoms): 889 to 1,555 s each on 16 vCPUs (AMD EPYC).", "RPBE single point on a slab, with a search for lower electronic states, 2 runs (90 to 95 atoms): 1,175 to 1,377 s each on 16 vCPUs (AMD EPYC).", "rev-vdW-DF2 force constants of an adsorbate by finite differences in the DFT code (95 atoms): 3,119 s on 16 vCPUs (Intel Xeon)."]}